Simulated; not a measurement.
{"molecule": "LaH(NEtMe)2", "what": "How bis(ethylmethylamido)hydridolanthanum ionises, takes up an electron and breaks into ions, in the gas", "formula": "C6H17LaN2", "ligands": {"NEtMe": "ethylmethylamido"}, "about": "Each species is calculated as one molecule in vacuum, in its lowest form found. Molecules are chosen to fill series, and some have never been made.", "note": "LaH(NEtMe)2 has 1 further La–H contact at a bonding distance (2.72 Å).", "series": ["The ions of MH(NEtMe)2, in the gas", "The ions of La(NEtMe)2X, in the gas", "The ions of LaHX2, in the gas", "Ions by the loss of H from MH(NEtMe)2, in the gas", "Ions by the loss of X from La(NEtMe)2X, in the gas", "Ions by the loss of H from LaHX2, in the gas", "Ions by the loss of NEtMe from MH(NEtMe)2, in the gas", "Ions by the loss of NEtMe from La(NEtMe)2X, in the gas", "Ions by the loss of X from LaHX2, in the gas"], "method": {"program": "PySCF 2.15.1, with density fitting. Our own code converges most of its orbitals, by direct minimisation, moves the atoms, and does some of its sums in a faster order.", "structures": "Relaxed in ωB97X-D3(BJ) and def2-TZVP (def2-SVP on C and H past 12 atoms), with core potentials beyond Kr, and with diffuse s and p functions for an anion. Differences of its forces gave the harmonic vibrations. Hirshfeld's charges and spins rest on spherical, spin-restricted Hartree–Fock atoms in their ground configurations, with fractional fillings.", "search": "A neutral's shapes, conformers and spins were searched with the learned potential OrbMol-v2, and then with DFT. Each ion was relaxed in its likely spins, first in def2-SVP, from the neutral's structure, from forms that the potential proposed and, with up to 8 atoms, from stretched and bent ones. It's the lowest form that any start reached, even if its bonds changed. Other isomers weren't searched for, and may lie lower. For La(NEtMe)2⁺, a low form with other bonds that the search had passed over was then tried in ωB97M-V. Whatever its spin, such a further form is given only if, with the shared terms, it's over 0.05 eV below the first in ωB97M-V, and below it in another functional too.", "energies": "Differences of single points on those structures, with all electrons and scalar relativity (X2C), in x2c-TZVPPall with diffuse s, p and d functions (on H, x2c-TZVPall with a diffuse s). Each electronic state is the lowest found in ωB97X-D3(BJ), and the other methods start from it. Open shells are unrestricted, and so is a singlet where that was found to lower it. The main method is ωB97M-V, whose VV10 term is added after convergence, and B2GP-PLYP is a double hybrid. Each species has the spin that is lowest in ωB97M-V, unless all three other functionals put another lower. PBE0, and r²SCAN more so, tend to spread a hole or an extra electron too widely, which makes such ions too stable. An anion counts only if it holds its electron, in ωB97M-V and at its own structure, since the energy of one that doesn't depends on the basis.", "shared_terms": "Every method's value includes the same spin–orbit shift, from two-component X2C with Boettger's screening, in a split-valence basis, with 30% exact and 70% non-collinear Slater exchange, whose spin part is scaled where a transition metal's spin would otherwise change. In tests that scaling itself lowered a state by up to 0.14 eV (2% of an ionisation energy), and which states had it isn't recorded. The shift can also miss much of a degenerate level's lowering, which matters most in small radicals of heavy metals. Adiabatic values and thresholds are for 0 K, with the same unscaled zero-point energies. Vertical ones have none. An affinity is positive where the anion lies below the neutral.", "neutrals_whose_search_was_refined_in_PBE0-D3(BJ)_in_dft": ["LaH(NEtMe)2", "La(NEtMe)2", "NEtMe"]}, "checks_against_measurements": ["On 24 measured vertical ionisation energies of transition metals' compounds (d⁰ and d¹⁰ halides and oxides, metallocenes and two carbonyls), ωB97M-V is off by a mean of 0.22 eV (2.3%), which passes the limit of 5% that was set beforehand, as do its trends. It had no case like this one, so this counts as unchecked.", "On 23 measured adiabatic ionisation energies of transition metals' compounds (small oxides, carbonyls, Cp compounds and three monofluorides), ωB97M-V is off by a mean of 0.22 eV (2.9%), which passes the limit of 5% that was set beforehand, as do its trends. It had no case like this one, so this counts as unchecked.", "On 36 measured adiabatic electron affinities of transition metals' compounds (mostly oxides and carbonyls, with only two halides), ωB97M-V is off by a mean of 0.20 eV (9.8%), which passes the limit of 12% that was set beforehand, as do its trends. It had no case like this one, so this counts as unchecked.", "On 14 measured vertical detachment energies (two thirds of them of metal halides' closed-shell anions), ωB97M-V is off by a mean of 0.13 eV (2.7%), but that is too few to judge. It gave no value for 1 more. Its mean signed error is -2.0%, and its largest is 0.22 eV. Its differences between related molecules are 17% off, and 5 of the 5 that are clearly not zero have the right sign. The other methods' mean errors are PBE0-D3(BJ) 11.1% on 14, r²SCAN-D4 15.0% on 14, B2GP-PLYP-D3(BJ) 5.4% on 14, CCSD(T) 1.2% on 14.", "On 16 measured thresholds of dissociative ionisation (of halomethanes, three hydrides and three carbonyls), ωB97M-V is off by a mean of 0.25 eV (2.1%), which passes the limit of 3% that was set beforehand, as do its trends. It had no case like this one, so this counts as unchecked.", "Vertical affinities and the other thresholds have no check of their own."], "check_of_the_search": "120 of these molecules, of up to 25 atoms, were drawn at random and calculated again from other starts, with twice the search. Of 63 main-group ones, 59 kept their ionisation energies and adiabatic affinity within 0.05 eV (about 0.5% of an ionisation energy), and in 1 a value changed by over 0.2 eV or only one search found the ion. Of 57 with a transition metal, 54 kept their ionisation energies and adiabatic affinity within 0.05 eV (about 0.5% of an ionisation energy), and in none a value changed by over 0.2 eV or only one search found the ion.", "check_in_a_second_code": "Psi4 1.11 repeated ωB97M-V's single points for 56 small molecules drawn at random, from its own first guess and with no search for the electronic state. Of 99 adiabatic ionisation energies and affinities, 88 agree within 0.02 eV (about 0.2% of an ionisation energy, or 1% of an affinity), and 9 differ by over 0.1 eV. In 8 of those Psi4's total energies are the higher, as they would be if it stopped in a higher state. The median difference is 0.3 meV. ", "ionisation": {"vertical_ionisation_energy": {"eV": {"ωB97M-V": 7.48, "PBE0-D3(BJ)": 7.05, "r²SCAN-D4": 6.81, "B2GP-PLYP-D3(BJ)": 7.45}, "agreement": "They agree on its sign, and span 0.67 eV (9% of ωB97M-V's).", "of_which_eV": {"spin–orbit": 0.0}}, "adiabatic_ionisation_energy": {"eV": {"ωB97M-V": 6.75, "PBE0-D3(BJ)": 6.6, "r²SCAN-D4": 6.47, "B2GP-PLYP-D3(BJ)": 6.74}, "agreement": "They agree on its sign, and span 0.28 eV (4% of ωB97M-V's).", "of_which_eV": {"zero-point": 0.0, "spin–orbit": -0.01}}, "the_ion's_relaxation_from_the_neutral's_structure_in_ωB97M-V_eV": -0.72, "the_orbital_that_is_emptied_in_ωB97M-V": {"percent_on": {"N 2p": 71, "H 1s": 13, "La 5d": 7, "C 2p": 5}, "rms_radius_Å": 1.8, "without_that_electron_it_is_a": "doublet"}}, "attachment": {"vertical_electron_affinity": {"eV": {"ωB97M-V": 0.16, "PBE0-D3(BJ)": 0.36, "r²SCAN-D4": 0.43, "B2GP-PLYP-D3(BJ)": 0.29}, "agreement": "They agree on its sign, and span 0.27 eV (169% of ωB97M-V's).", "of_which_eV": {"spin–orbit": 0.0}}, "adiabatic_electron_affinity": {"eV": {"ωB97M-V": 0.32, "PBE0-D3(BJ)": 0.46, "r²SCAN-D4": 0.51, "B2GP-PLYP-D3(BJ)": 0.42}, "agreement": "They agree on its sign, and span 0.19 eV (59% of ωB97M-V's).", "of_which_eV": {"zero-point": 0.05, "spin–orbit": 0.0}}, "anion's_vertical_detachment_energy": {"eV": {"ωB97M-V": 0.48, "PBE0-D3(BJ)": 0.63, "r²SCAN-D4": 0.62, "B2GP-PLYP-D3(BJ)": 0.57}, "agreement": "They agree on its sign, and span 0.15 eV (31% of ωB97M-V's).", "of_which_eV": {"spin–orbit": 0.0}}, "the_ion's_relaxation_from_the_neutral's_structure_in_ωB97M-V_eV": -0.1, "the_extra_electron's_orbital_in_the_relaxed_anion_in_ωB97M-V": {"percent_on": {"La 6s": 40, "La 5d": 24, "beyond the free atoms' filled and partly filled shells": 31}, "rms_radius_Å": 3.1, "without_that_electron_it_is_a": "singlet"}}, "breaking": {"a_threshold_is": "The least energy that an electron has to bring, for two parts at rest in their lowest forms. An ion can appear later than that, since no barrier or rate of breaking is calculated, and attachment happens only at the molecule's resonances, which aren't calculated either. A negative threshold means that the step gives out energy. To break a bond into neutrals or an ion pair, an electron usually has to excite the molecule first, which can take several eV more than the energy given. Only the breaks that are listed were calculated, and another, such as one within a ligand or the loss of H2 or HX, may need less.", "breaks": [{"parts": [{"species": "La(NEtMe)2", "name": "bis(ethylmethylamido)lanthanum", "spins": {"La(NEtMe)2": "doublet", "La(NEtMe)2⁺": "singlet", "La(NEtMe)2⁻": "singlet"}, "in_ωB97M-V_eV": {"adiabatic ionisation energy, to La(NEtMe)2⁺ (rearranged)": 4.35, "adiabatic electron affinity": 0.61}, "notes": ["La(NEtMe)2⁺ has 2 new La–C contacts at a bonding distance (3.08 Å).", "In ωB97M-V a singlet form of La(NEtMe)2⁺ with the neutral's bonds lies 0.12 eV higher at 0 K, and gives an ionisation energy of 4.48 eV."]}, {"species": "H", "name": "hydrogen atom", "spins": {"H": "doublet", "H⁺": "singlet", "H⁻": "singlet"}, "in_ωB97M-V_eV": {"adiabatic ionisation energy": 13.45, "adiabatic electron affinity": 0.76}}], "thresholds": [{"bond dissociation energy at 0 K": "LaH(NEtMe)2 → La(NEtMe)2 + H", "eV": {"ωB97M-V": 3.05, "PBE0-D3(BJ)": 2.82, "r²SCAN-D4": 2.85, "B2GP-PLYP-D3(BJ)": 2.83}, "agreement": "They agree on its sign, and span 0.23 eV (8% of ωB97M-V's).", "of_which_eV": {"zero-point": -0.12, "spin–orbit": 0.01}}, {"dissociative ionisation": "e⁻ + LaH(NEtMe)2 → La(NEtMe)2⁺ (rearranged) + H + 2 e⁻", "eV": {"ωB97M-V": 7.41, "PBE0-D3(BJ)": 7.26, "r²SCAN-D4": 7.3, "B2GP-PLYP-D3(BJ)": 7.23}, "agreement": "They agree on its sign, and span 0.18 eV (2% of ωB97M-V's).", "of_which_eV": {"zero-point": -0.08, "spin–orbit": -0.02}, "dissociation_energy_of_LaH(NEtMe)2⁺_into_these_in_ωB97M-V_eV": 0.65}, {"dissociative ionisation": "e⁻ + LaH(NEtMe)2 → La(NEtMe)2 + H⁺ + 2 e⁻", "eV": {"ωB97M-V": 16.51, "PBE0-D3(BJ)": 16.45, "r²SCAN-D4": 16.46, "B2GP-PLYP-D3(BJ)": 16.41}, "agreement": "They agree on its sign, and span 0.10 eV (1% of ωB97M-V's).", "of_which_eV": {"zero-point": -0.12, "spin–orbit": 0.01}, "dissociation_energy_of_LaH(NEtMe)2⁺_into_these_in_ωB97M-V_eV": 9.75}, {"dissociative attachment": "e⁻ + LaH(NEtMe)2 → La(NEtMe)2⁻ + H", "eV": {"ωB97M-V": 2.44, "PBE0-D3(BJ)": 2.3, "r²SCAN-D4": 2.39, "B2GP-PLYP-D3(BJ)": 2.26}, "agreement": "They agree on its sign, and span 0.18 eV (7% of ωB97M-V's).", "of_which_eV": {"zero-point": -0.17, "spin–orbit": -0.02}, "dissociation_energy_of_LaH(NEtMe)2⁻_into_these_in_ωB97M-V_eV": 2.76}, {"dissociative attachment": "e⁻ + LaH(NEtMe)2 → La(NEtMe)2 + H⁻", "eV": {"ωB97M-V": 2.29, "PBE0-D3(BJ)": 2.23, "r²SCAN-D4": 2.17, "B2GP-PLYP-D3(BJ)": 2.32}, "agreement": "They agree on its sign, and span 0.15 eV (7% of ωB97M-V's).", "of_which_eV": {"zero-point": -0.12, "spin–orbit": 0.01}, "dissociation_energy_of_LaH(NEtMe)2⁻_into_these_in_ωB97M-V_eV": 2.61}, {"ion pair": "e⁻ + LaH(NEtMe)2 → La(NEtMe)2⁺ (rearranged) + H⁻ + e⁻", "eV": {"ωB97M-V": 6.64, "PBE0-D3(BJ)": 6.68, "r²SCAN-D4": 6.62, "B2GP-PLYP-D3(BJ)": 6.72}, "agreement": "They agree on its sign, and span 0.10 eV (2% of ωB97M-V's).", "of_which_eV": {"zero-point": -0.08, "spin–orbit": -0.02}}]}, {"parts": [{"species": "LaH(NEtMe)", "name": "(ethylmethylamido)hydridolanthanum", "spins": {"LaH(NEtMe)": "doublet", "LaH(NEtMe)⁺": "singlet", "LaH(NEtMe)⁻": "singlet"}, "in_ωB97M-V_eV": {"adiabatic ionisation energy, to LaH(NEtMe)⁺ (rearranged)": 4.89, "adiabatic electron affinity": 0.65}, "notes": ["LaH(NEtMe)⁺ has 1 new La–C contact at a bonding distance (2.82 Å) and 1 new La–H contact at a bonding distance (2.59 Å)."]}, {"species": "NEtMe", "name": "ethylmethylaminyl radical", "spins": {"NEtMe": "doublet", "NEtMe⁺": "singlet", "NEtMe⁻": "singlet"}, "in_ωB97M-V_eV": {"adiabatic ionisation energy, to NEtMe⁺ (rearranged)": 5.19, "adiabatic electron affinity": 0.57}, "notes": ["NEtMe⁺ has 1 stretched or broken C–H bond (1.97 Å) and 1 new N–H contact at a bonding distance (1.02 Å).", "In the search's def2-SVP, the lowest form with the neutral's bonds is a triplet 3.6 eV higher, which may not be a minimum."]}], "thresholds": [{"bond dissociation energy at 0 K": "LaH(NEtMe)2 → LaH(NEtMe) + NEtMe", "eV": {"ωB97M-V": 3.6, "PBE0-D3(BJ)": 3.4, "r²SCAN-D4": 3.28, "B2GP-PLYP-D3(BJ)": 3.58}, "agreement": "They agree on its sign, and span 0.32 eV (9% of ωB97M-V's).", "of_which_eV": {"zero-point": -0.1, "spin–orbit": 0.0}}, {"dissociative ionisation": "e⁻ + LaH(NEtMe)2 → LaH(NEtMe)⁺ (rearranged) + NEtMe + 2 e⁻", "eV": {"ωB97M-V": 8.48, "PBE0-D3(BJ)": 8.37, "r²SCAN-D4": 8.27, "B2GP-PLYP-D3(BJ)": 8.54}, "agreement": "They agree on its sign, and span 0.27 eV (3% of ωB97M-V's).", "of_which_eV": {"zero-point": -0.05, "spin–orbit": 0.01}, "dissociation_energy_of_LaH(NEtMe)2⁺_into_these_in_ωB97M-V_eV": 1.73}, {"dissociative ionisation": "e⁻ + LaH(NEtMe)2 → LaH(NEtMe) + NEtMe⁺ (rearranged) + 2 e⁻", "eV": {"ωB97M-V": 8.79, "PBE0-D3(BJ)": 8.68, "r²SCAN-D4": 8.65, "B2GP-PLYP-D3(BJ)": 8.76}, "agreement": "They agree on its sign, and span 0.14 eV (2% of ωB97M-V's).", "of_which_eV": {"zero-point": 0.03, "spin–orbit": 0.0}, "dissociation_energy_of_LaH(NEtMe)2⁺_into_these_in_ωB97M-V_eV": 2.04}, {"dissociative attachment": "e⁻ + LaH(NEtMe)2 → LaH(NEtMe)⁻ + NEtMe", "eV": {"ωB97M-V": 2.95, "PBE0-D3(BJ)": 2.84, "r²SCAN-D4": 2.81, "B2GP-PLYP-D3(BJ)": 2.96}, "agreement": "They agree on its sign, and span 0.15 eV (5% of ωB97M-V's).", "of_which_eV": {"zero-point": -0.13, "spin–orbit": -0.01}, "dissociation_energy_of_LaH(NEtMe)2⁻_into_these_in_ωB97M-V_eV": 3.26}, {"dissociative attachment": "e⁻ + LaH(NEtMe)2 → LaH(NEtMe) + NEtMe⁻", "eV": {"ωB97M-V": 3.03, "PBE0-D3(BJ)": 2.91, "r²SCAN-D4": 2.78, "B2GP-PLYP-D3(BJ)": 3.01}, "agreement": "They agree on its sign, and span 0.25 eV (8% of ωB97M-V's).", "of_which_eV": {"zero-point": -0.18, "spin–orbit": 0.0}, "dissociation_energy_of_LaH(NEtMe)2⁻_into_these_in_ωB97M-V_eV": 3.35}, {"ion pair": "e⁻ + LaH(NEtMe)2 → LaH(NEtMe)⁺ (rearranged) + NEtMe⁻ + e⁻", "eV": {"ωB97M-V": 7.92, "PBE0-D3(BJ)": 7.88, "r²SCAN-D4": 7.77, "B2GP-PLYP-D3(BJ)": 7.97}, "agreement": "They agree on its sign, and span 0.20 eV (3% of ωB97M-V's).", "of_which_eV": {"zero-point": -0.13, "spin–orbit": 0.01}}]}], "notes": ["In ωB97M-V the lowest dissociative ionisation here is e⁻ + LaH(NEtMe)2 → La(NEtMe)2⁺ (rearranged) + H + 2 e⁻, at 7.41 eV. It's the lowest in the other methods too.", "Of the thresholds given, the lowest whose ion keeps its own bonds is e⁻ + LaH(NEtMe)2 → La(NEtMe)2 + H⁺ + 2 e⁻, at 16.51 eV.", "In ωB97M-V the lowest dissociative attachment here is e⁻ + LaH(NEtMe)2 → La(NEtMe)2 + H⁻, at 2.29 eV. Another is lower in B2GP-PLYP-D3(BJ)."]}, "structures": [{"species": "LaH(NEtMe)2", "spin": "singlet", "in_ωB97X-D3(BJ)": {"parts": [{"part": "La", "count": 1, "Hirshfeld_charge_e": 0.78}, {"part": "H", "count": 1, "distances_Å": {"La–H": 2.191}, "Hirshfeld_charge_e": -0.31}, {"part": "NEtMe", "count": 1, "distances_Å": {"La–N": 2.281}, "Hirshfeld_charge_e": -0.26}, {"part": "NEtMe", "count": 1, "distances_Å": {"La–N": 2.287}, "Hirshfeld_charge_e": -0.22}], "angles_degrees": {"H–La–N": [117], "N–La–N": [126]}, "zero_point_energy_eV": 6.089, "atoms_Å": "La 0.000 0.000 0.000; H 1.434 -1.196 1.146; C 3.143 2.374 -1.110; C 2.296 1.191 -1.588; N 0.859 1.410 -1.575; C 0.411 2.367 -2.561; H 3.018 3.249 -1.766; H 4.215 2.115 -1.098; H 2.850 2.673 -0.089; H 2.642 0.884 -2.599; H 2.535 0.323 -0.928; H 0.735 2.091 -3.587; H -0.690 2.419 -2.569; H 0.779 3.395 -2.375; C -3.056 1.443 -1.028; C -3.398 0.484 0.108; N -2.203 -0.162 0.594; C -2.445 -1.093 1.674; H -3.949 1.952 -1.421; H -2.353 2.223 -0.686; H -2.585 0.904 -1.870; H -3.910 1.045 0.919; H -4.140 -0.261 -0.253; H -2.890 -0.612 2.569; H -3.120 -1.926 1.385; H -1.493 -1.558 2.006"}}, {"species": "LaH(NEtMe)2⁺", "spin": "doublet", "⟨S²⟩_in_ωB97M-V": 0.76, "starts_relaxed": {"by the learned potential": 33, "by DFT": 3}, "in_ωB97X-D3(BJ)": {"parts": [{"part": "La", "count": 1, "Hirshfeld_charge_e": 0.93, "Hirshfeld_spin": 0.0}, {"part": "H", "count": 1, "distances_Å": {"La–H": 2.101}, "Hirshfeld_charge_e": -0.26, "Hirshfeld_spin": 0.0}, {"part": "NEtMe", "count": 1, "distances_Å": {"La–N": 2.195}, "Hirshfeld_charge_e": -0.08, "Hirshfeld_spin": 0.05}, {"part": "NEtMe", "count": 1, "distances_Å": {"La–N": 2.547}, "Hirshfeld_charge_e": 0.41, "Hirshfeld_spin": 0.94}], "angles_degrees": {"H–La–N": [85, 114], "N–La–N": [92]}, "zero_point_energy_eV": 6.094, "atoms_Å": "La 0.000 0.000 0.000; H 0.913 -1.534 1.109; C 2.253 2.486 2.107; C 2.240 1.606 0.858; N 1.150 1.868 -0.072; C 1.166 3.166 -0.715; H 2.443 3.539 1.851; H 3.044 2.166 2.802; H 1.285 2.433 2.631; H 3.219 1.662 0.343; H 2.173 0.536 1.195; H 2.118 3.346 -1.247; H 0.355 3.229 -1.461; H 1.021 3.995 0.000; C -2.543 1.848 0.663; C -2.181 1.579 2.119; N -1.091 0.641 2.211; C -0.699 0.254 3.538; H -3.399 2.532 0.579; H -1.703 2.329 0.130; H -2.849 0.916 0.147; H -1.887 2.516 2.630; H -3.048 1.188 2.686; H -0.658 1.124 4.217; H -1.458 -0.442 3.944; H 0.266 -0.270 3.515"}}, {"species": "LaH(NEtMe)2⁻", "spin": "doublet", "⟨S²⟩_in_ωB97M-V": 0.75, "starts_relaxed": {"by the learned potential": 33, "by DFT": 3}, "in_ωB97X-D3(BJ)": {"parts": [{"part": "La", "count": 1, "Hirshfeld_charge_e": 0.1, "Hirshfeld_spin": 0.92}, {"part": "H", "count": 1, "distances_Å": {"La–H": 2.236}, "Hirshfeld_charge_e": -0.32, "Hirshfeld_spin": 0.01}, {"part": "NEtMe", "count": 2, "distances_Å": {"La–N": 2.323}, "Hirshfeld_charge_e": -0.39, "Hirshfeld_spin": 0.03}], "angles_degrees": {"H–La–N": [106, 110], "N–La–N": [106]}, "zero_point_energy_eV": 6.035, "atoms_Å": "La 0.000 0.000 0.000; H 1.575 -0.770 1.388; C 3.273 2.387 -1.011; C 1.858 2.376 -0.416; N 0.840 1.775 -1.241; C 0.467 2.561 -2.384; H 3.596 1.357 -1.236; H 4.000 2.836 -0.312; H 3.305 2.965 -1.949; H 1.917 1.818 0.550; H 1.585 3.420 -0.128; H 1.268 2.660 -3.148; H -0.395 2.098 -2.896; H 0.165 3.599 -2.107; C -2.252 2.945 0.145; C -2.479 2.084 1.384; N -1.647 0.912 1.368; C -1.853 0.077 2.524; H -2.886 3.848 0.159; H -1.197 3.256 0.077; H -2.486 2.377 -0.771; H -2.289 2.703 2.294; H -3.560 1.810 1.442; H -1.621 0.592 3.485; H -2.895 -0.308 2.610; H -1.189 -0.812 2.492"}}], "run_times": ["ωB97X-D3(BJ) relaxations of a neutral species, with its vibrations, and its single points in four functionals and with spin–orbit coupling, and its ions at that structure, its Hartree–Fock orbitals and its dipole in small fields, in PySCF, 2 runs (25 to 26 atoms): 1,005 to 2,205 s each on 16 vCPUs (AMD EPYC).", "search over the ions' shapes, conformers and spins, with the learned potential OrbMol-v2, 4 runs (12 to 26 atoms): 95 to 202 s each on 4 vCPUs (AMD EPYC).", "ωB97X-D3(BJ) relaxations of a cation, with its vibrations, and its single points in four functionals and with spin–orbit coupling, in PySCF, 2 runs (25 to 26 atoms): 1,308 to 1,518 s each on 16 vCPUs (AMD EPYC).", "ωB97X-D3(BJ) relaxations of an anion, with its vibrations, and its single points in four functionals and with spin–orbit coupling, in PySCF, 2 runs (25 to 26 atoms): 1,525 to 2,859 s each on 16 vCPUs (AMD EPYC).", "ωB97X-D3(BJ) relaxations of a cation, with its vibrations, and its single points in four functionals and with spin–orbit coupling, in PySCF, 2 runs (14 to 25 atoms): 1,111 to 1,229 s each on 8 vCPUs (Intel Xeon).", "ωB97X-D3(BJ) relaxations of a neutral species, with its vibrations, and its single points in four functionals and with spin–orbit coupling, and its ions at that structure, its Hartree–Fock orbitals and its dipole in small fields, in PySCF, 2 runs (1 to 12 atoms): 6 to 809 s each on 4 vCPUs (AMD EPYC).", "ωB97X-D3(BJ) relaxations of a cation, with its vibrations, and its single points in four functionals and with spin–orbit coupling, in PySCF, 2 runs (1 to 12 atoms): 4 to 528 s each on 4 vCPUs (AMD EPYC).", "ωB97X-D3(BJ) relaxations of an anion, with its vibrations, and its single points in four functionals and with spin–orbit coupling, in PySCF, 2 runs (1 to 12 atoms): 4 to 595 s each on 4 vCPUs (AMD EPYC).", "search over shapes, conformers and spins, with the learned potential OrbMol-v2 (14 atoms): 38 s on 4 vCPUs (AMD EPYC).", "ωB97X-D3(BJ) relaxations of a neutral species, with its vibrations, and its single points in four functionals and with spin–orbit coupling, and its ions at that structure, its Hartree–Fock orbitals and its dipole in small fields, in PySCF (14 atoms): 653 s on 8 vCPUs (AMD EPYC).", "ωB97X-D3(BJ) relaxations of an anion, with its vibrations, and its single points in four functionals and with spin–orbit coupling, in PySCF (14 atoms): 1,168 s on 8 vCPUs (AMD EPYC)."]}